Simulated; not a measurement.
{"formula": "CeN", "space_group": "Fm-3m", "property": "relaxed structure and ground state", "method": {"name": "r²SCAN+D4", "program": "dft", "in_general": "The crystal is relaxed with density functional theory in a plane-wave PAW code, using r²SCAN+D4, with spin. That is r²SCAN, a meta-GGA functional, with the D4 correction for dispersion forces. DFT starts from a learned potential's guess (PET-MAD or PET-OMat) where that lies near the starting structure, and from the starting structure too where the guess goes far. A few collinear magnetic orders are tried wherever a moment survives, and the relaxation keeps the starting symmetry unless such an order lowers it. All this is at 0 K, for perfectly ordered crystals, without zero-point energy, spin–orbit coupling or a Hubbard U. D4 adds an attraction between pairs of atoms, whose strength goes by their elements, their numbers of neighbours and their estimated charges, and a term for triples. For many elements the pairs' strength can change abruptly with the number of neighbours, which put steps of up to 40 meV per atom in the energies of their measured crystals as we scaled the cells. Such steps turned up with Be, Na, Mg, K, Ca, Cr, Mn, Fe, Co, Ni, Rb, Sr, Tc, Ru, Pd, In, Sn, Cs, Ba, Eu, Re, Os, Tl and Pb, though seldom with some of them. Smaller ones, of up to about 7 meV per atom, also turned up with some of the other elements, most often Mo and W."}, "notes": ["r²SCAN leaves the 4f electron of trivalent Ce at the Fermi level, which can make an insulator a metal. A partly filled 4f shell has several states in r²SCAN, and a calculation can end in one that is up to 0.1 eV per atom above the lowest."], "values": {"volume_Å3_per_atom": 16.23, "density_g_per_cm3": 7.89, "formation_energy_eV_per_atom": -1.762, "band_gap_eV": 0.0, "magnetic_order": "ferromagnetic", "net_spin_moment_μB_per_formula_unit": 0.68, "largest_atomic_spin_moment_μB": 0.58}, "structure": {"cell": {"a": 5.063}, "sites": [["Ce", "4a", 0, 0, 0], ["N", "4b", 0.5, 0.5, 0.5]], "relaxed_in": "r²SCAN+D4", "starting_structure": "a measured one from the Crystallography Open Database", "before_relaxation": {"space_group": "Fm-3m", "cell": {"a": 5.011}, "sites": [["Ce", "4a", 0, 0, 0], ["N", "4b", 0.5, 0.5, 0.5]]}}, "measured": ["Measured at an unlisted temperature: a = 5.011 Å (Wyckoff, Crystal Structures, volume 1, 1963; COD 9008612). The relaxed volume is 3.1% larger."], "notes_on_the_results": {"notes": ["Relaxed CeN: space group Fm-3m, 2 atoms in the primitive cell, 16.23 Å³ per atom, 7.89 g/cm³", "Neighbours: Ce has 6 N at 2.53 Å and 12 Ce at 3.58 Å [CeN₆ octahedron]. N has 6 Ce at 2.53 Å.", "Formation energy: −1.762 eV per atom, from fcc Ce (space group Fm-3m) and N₂ molecules.", "Magnetism: ferromagnetic, with a net moment of 0.68 μB per formula unit (μ₀M = 0.243 T). The pairs that N bridges at over 140° are Ce–N–Ce at 5.06 Å (180°). The moments within atomic spheres, whose radii are about 0.4 of each atom's shortest bond and so grow with it, are Ce 0.58, N −0.05 μB.", "This is the lowest state found from seven collinear starts. On the structure relaxed from parallel spins, rougher runs with fewer k-points give the states these energies in meV per Ce, by the share of Ce–Ce pairs that are opposed: parallel, 0; 1/3 at 3.58 Å and 1/3 at 5.06 Å, +5.3; half at 3.58 Å and 2/3 at 5.06 Å, +11.0; 2/3 at 3.58 Å and none at 5.06 Å, +15.0; half at 3.58 Å and all at 5.06 Å, +15.6. With each relaxed and with the full k-points, the best other state lies 5.5 meV per Ce higher. The list leaves out further states, from +16.4 up.", "Band gap (r²SCAN+D4): none, so it is a metal. The density of states at the Fermi level, averaged over about 0.1 eV, is 0.89 per eV per atom. Its spin polarisation is 65%, in favour of the majority spin."]}, "run_times": {"this_calculation": ["r²SCAN+D4 single point, 8 runs: from 2 s (2 atoms, 12×12×12 k-mesh, light settings) to 34 s (4 atoms, 864 k-points, spin-polarised, light settings) on 4 vCPUs (AMD EPYC), summing to 2.2 min.", "r²SCAN+D4 single point (8 atoms, 2,048 k-points, spin-polarised): 38 s on 16 vCPUs (AMD EPYC).", "r²SCAN+D4 relaxation, 3 runs (2 atoms, spin-polarised): from 22 s (14×14×14 k-mesh, 5 steps) to 35 s (8,192 k-points, 4 steps) on 4 vCPUs (AMD EPYC), summing to 89 s.", "r²SCAN+D4 relaxation, 2 runs (spin-polarised, 5 steps): 35 s (8 atoms, 288 k-points) and 64 s (4 atoms, 4,096 k-points) on 16 vCPUs (AMD EPYC).", "r²SCAN+D4 single point with band energies (2 atoms, 8,192 k-points, bands at 199 k-points, spin-polarised): 14 s on 4 vCPUs (AMD EPYC).", "Together these used 52 vCPU-minutes."]}}